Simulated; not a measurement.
{"formula": "Ca2Pd4Sn3Ge", "space_group": "P-4m2", "property": "plasma frequency and Fermi velocity", "method": {"name": "r²SCAN", "program": "The DFT code and BoltzTraP2 26.3.1", "known_error": "In our tests on 28 metals, its plasma frequencies missed the measured ones by 13% in the median and were mostly too high, most of all in the magnets Fe and FeSn, at 1.7 and 2.6 times the measured."}, "notes": ["BoltzTraP2 interpolated the bands from 616 irreducible k-points. The sums over the Fermi surface are at 300 K, without spin–orbit coupling. The plasma frequency is Drude's, unscreened. All electrons are taken to have one mean free path λ, which isn't calculated. Correlations that make electrons heavier are left out."], "values": {"plasma_frequency_eV": 5.2, "rms_fermi_velocity_1e5_m_per_s": 7.13, "resistivity_times_mean_free_path_1e-16_ohm_m2": 13.3, "lowest_plasma_frequency_eV": 3.49, "highest_plasma_frequency_eV": 5.87, "resistivity_times_mean_free_path_along_best_axis_1e-16_ohm_m2": 10.2, "resistivity_times_mean_free_path_along_worst_axis_1e-16_ohm_m2": 33.7}, "structure": {"cell": {"a": 4.456, "c": 10.836}, "sites": [["Ca", "2g", 0, 0.5, 0.2548], ["Pd", "1a", 0, 0, 0], ["Pd", "1b", 0.5, 0.5, 0], ["Pd", "2g", 0, 0.5, 0.6276], ["Sn", "1c", 0.5, 0.5, 0.5], ["Sn", "2g", 0, 0.5, 0.8689], ["Ge", "1d", 0, 0, 0.5]], "relaxed_in": "r²SCAN", "starting_structure": "a calculated one from the Alexandria database"}, "ground_state": {"method": "r²SCAN", "program": "dft", "energy_above_hull_meV_per_atom": 45, "magnetic_order": "none"}, "notes_on_the_results": {"notes": ["The plasma frequency is 5.87 eV in the ab plane and 3.49 along c, with a root mean square of 5.20. On their own k-mesh, these sums have 0.44 states per eV and atom at the Fermi level.", "The resistivity times λ is 10.2 × 10⁻¹⁶ Ω m² in the ab plane and 33.7 along c, with a harmonic mean of 13.3."]}, "run_times": {"this_property": ["r²SCAN single point with band energies (10 atoms, 200 k-points, bands at 50 k-points): 32 s on 4 vCPUs (AMD EPYC).", "r²SCAN single point with band energies, 6 runs (10 atoms, 200 k-points): from 15 s (bands at 105 k-points) to 46 s (bands at 320 k-points) on 16 vCPUs (AMD EPYC), summing to 3.1 min.", "BoltzTraP2, band interpolation and Boltzmann transport, 4 runs (10 atoms): from 5 s (7 bands, 50 irreducible k-points) to 12 s (8 bands, 105 irreducible k-points) on 4 vCPUs (AMD EPYC), summing to 33 s.", "Together these used 54 vCPU-minutes."]}}